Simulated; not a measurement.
{"property": "XPS core-level shifts at a defect", "host": "α-Al₂O₃", "formula": "Al2O3", "space_group": "R-3c", "defect": "C on a site of Al next to Cl on a site of O", "symbol": "C_Al–Cl_O(0)", "charge": 0, "series": ["Core-level shifts of C in α-Al₂O₃", "Core-level shifts of Cl in α-Al₂O₃", "Core-level shifts of the host's atoms around a guest on a site of Al next to Cl on a site of O in α-Al₂O₃"], "method": "Every value is calculated by DFT, and not measured, in the plane-wave PAW program VASP 6.6.1. The cell has 190 sites, on a lattice from r²SCAN in our DFT code, with one mean-value k-point, a cutoff of 410 eV and the PAW files Al_GW, C, Cl_GW and O. The start is the lowest state of this charge in an earlier search of many sites, shapes and spins, in r²SCAN and HSE06. Its relaxation is in the meta-GGA r²SCAN, as a closed shell. That state's bonds, charges and core levels are used to choose at most three atoms, within 5.5 Å of the defect. On that structure, r²SCAN, the screened hybrid HSE06 and the GGA PBEsol give each one's binding energy as the difference of two total energies (ΔSCF), without and with a whole core hole. Its electron leaves the cell, the valence electrons relax, and the atoms and the other core electrons are held. The hole has no spin, and there is no spin–orbit coupling. Such an energy holds a constant of the PAW file, so only its shift is given, from a reference in the same supercell. Our own code aligns each cell with the perfect one by its far atoms' core levels, and takes out the potential of a charged defect's images, as Kumagai and Oba's point charges (Phys. Rev. B 89, 195205) in the crystal's calculated static permittivity. Bader charges are from critic2, with the smooth valence density summed in the whole density's basins, so they can differ from all-electron ones. The warm-ups start from neutral atoms' density, which in a charged cell draws a harmless warning from VASP's mixer (BRMIX).", "definitions": "A positive shift is to a higher binding energy. It's that between two peaks of one sample, with one Fermi level, in the limit of few defects. A defect that moves the Fermi level also moves all the peaks together, which isn't counted. A charged defect's own potential is counted, with no screening by free carriers or by a nearby defect of the other sign. The initial-state part is from the Kohn–Sham core level in the ground state, and the screening part is the rest, which is negative where the electrons screen the hole better than at the reference. The final state is the one that an SCF with a closed shell reached, and there are no satellites, widths or intensities. Few atoms lie beside a dilute defect, so a shift doesn't show that its peak could be seen. A small v is a vacancy.", "lab_check": "This method missed its lab check, whose mark was a mean miss of 25%. On 36 shifts of a host's atom with one or two known bonds changed, r²SCAN's mean miss was 0.63 eV, or 56% of the measured shifts' mean size (59% in HSE06 and 52% in PBEsol). Of the 34 that were measured at 0.3 eV or more, it gave 33 the right sign and 1 almost no shift, but it gave the smaller shift of Si–H in silicon the wrong sign. All are lines of O, C, Si, Ge or As, so no metal's line was checked, and none was measured at a lone defect in a bulk crystal. They are of the same bond at a surface, at an interface or in a film, where its strain, screening and charge differ. Our shift was too large in 13 of the 14 where our defect was charged (mostly O–H), and too small in 15 of the 22 where it was neutral. On 6 shifts between two forms of a guest, mostly in heavily doped or implanted samples, r²SCAN's mean miss was 2.55 eV (89%), with every sign right. Most of that miss is from two shifts in SiO₂ between forms of opposite charge, which it made about 2.5 times too large.", "known_error": "In our tests in r²SCAN, a cell about twice as large moved 35 shifts at 16 charged defects by a mean 0.02 eV (1.5% of their mean size) and at most 0.08, and 12 shifts at 6 neutral ones by a mean 0.04 eV (6%) and at most 0.15, at a deep defect in silicon. A cutoff of 600 eV with harder PAW files for the light elements moved 20 shifts by a mean 0.01 eV (0.7%). Like atoms' core levels in the perfect cells differ by up to 0.04 eV, and mostly by under 0.01, so a shift of under 0.1 eV means little. Searching 61 defects again, with three times the random moves, found a lower state at 7 of their 183 stable charges (4%).", "notes": ["A list of an atom's neighbours stops at twelve or fourteen, and may skip mere contacts, so more atoms can lie within its range of lengths."], "lines": [{"line": "C 1s", "atom": "C1", "which": "the defect's own C", "neighbours_in_r²SCAN": "2 O at 1.39 to 1.41 Å, 1 Cl at 2.01 Å and 1 Al at 2.17 Å", "Bader_charge_in_r²SCAN_e": 0.9, "against": "the line of C_Al(+1) in the same crystal", "note": "With the hole in the reference the lowest empty level lies only 0.16 eV in r²SCAN and 0.14 eV in PBEsol above the highest filled one, at this k-point. So some charge may have fallen towards that hole, or another final state may lie close by, and this shift is less sure.", "shift_eV": {"r²SCAN": -4.05, "HSE06": -4.09, "PBEsol": -3.71}, "agreement_between_methods": "The three methods agree on the sign. They span 0.38 eV, or 10% of their mean size.", "parts_in_r²SCAN_eV": {"initial_state": -3.84, "screening": -0.21}, "alignment_and_images_included_in_r²SCAN_eV": -0.25, "reference_sites_in_r²SCAN": [{"neighbours": "3 O at 1.30 Å", "Bader_charge_e": 2.31}]}, {"line": "Cl 2p", "atom": "Cl2", "which": "the defect's own Cl", "neighbours_in_r²SCAN": "1 C at 2.01 Å and 3 Al at 2.18 to 2.37 Å", "Bader_charge_in_r²SCAN_e": -0.69, "against": "the line of Cl_O(+1) in the same crystal", "shift_eV": {"r²SCAN": -1.0, "HSE06": -0.97, "PBEsol": -0.94}, "agreement_between_methods": "The three methods agree on the sign. They span 0.06 eV, or 6% of their mean size.", "parts_in_r²SCAN_eV": {"initial_state": -0.45, "screening": -0.55}, "alignment_and_images_included_in_r²SCAN_eV": -0.38, "reference_sites_in_r²SCAN": [{"neighbours": "4 Al at 2.13 to 2.26 Å and 8 O at 2.66 to 2.76 Å", "Bader_charge_e": -0.91}]}, {"line": "O 1s", "atom": "O3", "which": "the O whose bonds the defect changes most, or one of several such, which is on or near a site of its own, 1.4 Å from the nearest part of the defect", "neighbours_in_r²SCAN": "1 C at 1.39 Å and 2 Al at 1.88 to 2.15 Å", "Bader_charge_in_r²SCAN_e": -1.43, "against": "the line of O in the perfect crystal", "shift_eV": {"r²SCAN": 1.37, "HSE06": 1.41, "PBEsol": 1.32}, "agreement_between_methods": "The three methods agree on the sign. They span 0.09 eV, or 7% of their mean size.", "parts_in_r²SCAN_eV": {"initial_state": 1.66, "screening": -0.29}, "alignment_and_images_included_in_r²SCAN_eV": 0.05, "reference_sites_in_r²SCAN": [{"neighbours": "4 Al at 1.86 to 1.97 Å", "Bader_charge_e": -1.67}]}], "structure_in_r²SCAN": {"shape": "One C lies between the sites, with 2 O at 1.39 to 1.41 Å, 1 Cl at 2.01 Å and 1 Al at 2.17 Å. One Cl lies on a 4-fold site of O, with 1 C at 2.01 Å, 3 Al at 2.18 to 2.37 Å and 8 O at 2.62 to 2.74 Å. A 6-fold site of Al is empty, 1.55 Å from the C and 1.63 Å from the Cl. Those two atoms are 2.01 Å apart.", "largest_force_eV_per_Å": 0.02, "triplet_above_the_closed_shell_at_this_structure_and_k_point_eV": 2.71, "nearest_and_most_shifted_atoms": {"columns": "atom, x, y and z (Å from the defect's middle), Bader charge (e), and initial-state shift (eV; Al 2p, C 1s, Cl 2p and O 1s) from its own site in the perfect crystal, or for one of the defect's own atoms from its reference", "rows": ["C1 -0.357 -0.637 0.778 +0.90 -3.84", "Cl2 0.568 0.946 -0.047 -0.69 -0.45", "O3 0.437 -1.653 0.262 -1.43 +1.66", "O4 -1.662 -0.522 0.246 -1.43 +1.91", "O5 -0.979 -1.644 -2.173 -1.64 -1.28", "O6 1.357 -0.342 -2.198 -1.63 -1.10", "O7 -0.988 1.066 -2.211 -1.63 -1.18", "Al8 -0.213 -0.322 2.915 +2.51 +0.44", "Al9 2.420 1.043 1.100 +2.49 +0.21", "O10 -1.070 -1.962 2.392 -1.64 +0.06", "Al11 -0.318 2.486 -1.404 +2.50 +0.01", "Al12 -0.218 2.557 1.496 +2.50 +0.35", "Al13 -0.216 -0.311 -3.213 +2.52 -0.77", "O14 -1.158 1.195 2.315 -1.67 +0.17", "O15 1.591 -0.201 2.339 -1.67 +0.19", "Al16 -0.298 -3.204 1.036 +2.51 +0.08", "Al17 -0.217 -3.053 -2.927 +2.51 -0.48", "Al18 -2.597 1.069 -2.938 +2.51 -0.49"]}, "references": {"C_Al(+1)": "One C lies 0.86 Å from a 6-fold site of Al, with 3 O at 1.30 Å.", "Cl_O(+1)": "One Cl lies on a 4-fold site of O, with 4 Al at 2.13 to 2.26 Å and 8 O at 2.66 to 2.76 Å."}, "primitive_cell_Å": ["-4.7596 0.0000 0.0000", "2.3798 -4.1219 0.0000", "-2.3798 1.3740 4.3321"], "supercell_matrix": [[-2, -3, -1], [0, 2, -1], [3, 0, -1]], "nearest_image_Å": 12.7}, "run_times": ["r²SCAN relaxation in VASP, with core levels and a triplet's single point, 3 runs (190 atoms): 490 to 736 s each on 16 vCPUs (AMD EPYC).", "r²SCAN relaxation of the perfect cell in VASP, with core levels and Bader charges (190 atoms): 284 s on 16 vCPUs (AMD EPYC).", "r²SCAN single point in VASP, and its Bader charges in critic2, 4 runs (190 atoms): 224 to 329 s each on 16 vCPUs (AMD EPYC, Intel Xeon).", "r²SCAN single points without a core hole and with each, in VASP, from a semilocal warm-up, 4 runs (190 atoms): 305 to 1,237 s each on 16 vCPUs (AMD EPYC).", "HSE06 single point without a core hole, in VASP, from a semilocal warm-up, 4 runs (190 atoms): 737 to 1,161 s each on 16 vCPUs (AMD EPYC, Intel Xeon).", "HSE06 single point with a core hole, in VASP, from a semilocal warm-up, 6 runs (190 atoms): 845 to 1,529 s each on 16 vCPUs (AMD EPYC).", "PBEsol single points without a core hole and with each, in VASP, from a semilocal warm-up, 4 runs (190 atoms): 150 to 350 s each on 16 vCPUs (AMD EPYC).", "PBEsol single point without a core hole, in VASP, from a semilocal warm-up (190 atoms): 63 s on 16 vCPUs (Intel Xeon)."]}